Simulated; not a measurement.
{"formula": "NiCuSn2", "space_group": "Pmma", "property": "orbital make-up of the electronic states", "method": {"name": "r²SCAN, with Löwdin's projections of the states", "program": "our DFT code", "known_error": "In our tests on 61 crystals, our DFT code and VASP agreed within 0.05 eV on a centre and 1 point on a share nine times in ten, but another choice of orbitals often changes a share by 10 to 60% of itself, and typically moves a centre by 0.1 eV, or by 0.3 for an early metal's d and 0.7 for a metal's p."}, "notes": ["Our DFT code projects the states on free atoms' orbitals, made orthogonal by Löwdin's method, and our own script averages over energy, so counts and shares are approximate.", "A shell's centre is the mean energy of the middle 80% of its filled states, over all its element's atoms, and its marks are the means around their 10% and 90% points. Its count includes its share of the bonds, so a formally empty shell has one too.", "Energies are from the Fermi level, and states are counted down to −12 eV, or −17 for Sn 5s and Sn 5p. A shell may have gaps between its marks, so its centre is a mean and needn't be a level. Weight in a distant band can pull a mark far out, and the centre too.", "Densities of states are of both spins, and are converged to about 5%, except beside narrow peaks and in dips. Those at the Fermi level are averaged over about 0.1 eV, so beside a steep edge they take in its tail.", "The rest of the states lies in shells that aren't named, such as most elements' outer s, or in no orbital, as between the atoms. Most metals' empty p shells aren't projected on, so their neighbours' counts and shares take in part of that weight.", "These states are calculated without spin–orbit coupling, which would split Sn 5p.", "The remaining notes are on the crystal's structure and ground state.", "r²SCAN puts grey tin, the reference for Sn, about 0.1 eV per atom too far below white tin, the metal (against the real difference in Mehl et al., arXiv:2010.07168). So a metal's formation energy can be about 0.1 eV too high for each Sn atom, as our fit to measured intermetallics also finds, with a wide scatter. That changes its energy above the hull only where elemental Sn is a competing phase."], "caution": "The crystal's structure or ground state is in some doubt; see the notes after the results.", "structure": {"cell": {"a": 5.024, "b": 3.993, "c": 7.237}, "sites": [["Ni", "2e", 0.25, 0, 0.1535], ["Cu", "2b", 0, 0.5, 0], ["Sn", "2e", 0.25, 0, 0.7909], ["Sn", "2f", 0.25, 0.5, 0.3749]], "relaxed_in": "r²SCAN", "starting_structure": "a calculated one from the Alexandria database"}, "values": {"filled_shells": {"Ni 3d": {"electrons_per_atom": 9.0, "centre_eV": -2.1, "lower_mark_eV": -3.7, "upper_mark_eV": -1.0}, "Cu 3d": {"electrons_per_atom": 9.7, "centre_eV": -3.24, "lower_mark_eV": -4.4, "upper_mark_eV": -2.0}, "Sn 5s": {"electrons_per_atom": 1.6, "centre_eV": -7.22, "lower_mark_eV": -10.0, "upper_mark_eV": -2.1}, "Sn 5p": {"electrons_per_atom": 2.7, "centre_eV": -3.45, "lower_mark_eV": -7.7, "upper_mark_eV": -0.7}}, "states_at_the_fermi_level_per_eV_per_atom": 0.43, "mean_states_per_eV_per_atom_in_ranges_from_the_fermi_level": {"−1.5 to 0 eV": 0.62, "−0.3 to 0 eV": 0.49, "0 to 0.3 eV": 0.37, "0 to 1.5 eV": 0.37}, "shares_at_the_fermi_level_percent": {"Sn 5p": 45, "Ni 3d": 30, "Sn 5s": 10, "Cu 3d": 6, "the rest": 9}, "states_at_the_fermi_level_per_eV_per_atom_of_its_element": {"Ni 3d": 0.51, "Cu 3d": 0.11, "Sn 5s": 0.083, "Sn 5p": 0.38}}, "ground_state": {"method": "r²SCAN", "program": "our DFT code", "energy_above_hull_meV_per_atom": 97, "magnetic_order": "none"}, "notes_on_the_results": {"notes": ["Within 1.5 eV of the Fermi level the density of states, per eV and atom and averaged over about 0.1 eV, is highest (1.31) at the lower end of that range. Within 1.5 eV of the Fermi level it is lowest (0.33) at +0.85 eV.", "The remaining notes are on the crystal's structure and ground state.", "Another structure of this formula, one built by analogy with a form of NiAuSn₂, in space group P-3m1, lies 86 meV per atom below the crystal."]}, "run_times": {"this_property": ["Our DFT code, r²SCAN single point with density of states (8 atoms, 315 k-points, 1,989-point k-mesh for the density of states): 19 s on 16 vCPUs (Intel Xeon)."]}}